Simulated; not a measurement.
{"formula": "TiNbAlC", "space_group": "P-3m1", "property": "relaxed structure and formation energy", "method": {"name": "r²SCAN", "program": "dft", "known_error": "On alloys and other crystals with few anions or none in our tests, it missed measured formation enthalpies by 0.05 eV per atom and volumes by 1.5% on average. Its competing phases and elements may have used any of our builds. Put on one zero, their energies agreed within 0.13 meV per atom in nine of ten, but about one magnetic run in fifty ended in another state."}, "notes": ["A learned potential took the relaxation's first steps, and DFT finished it. No distortion of lower symmetry was looked for, except any that an order of spins or orbitals brings, so the crystal may be unstable against one.", "The hull is built from a list of measured and predicted phases of these elements, in the same method. Most of those were relaxed by a learned potential and then loosely by DFT, which in a few left the potential's cell as it was.", "In our tests the cohesive energies of 22 transition metals missed by 0.4 eV per atom on average, and a compound carries its elements' errors in proportion.", "The states at the Fermi level are averaged over about 0.1 eV.", "A label such as C1 counts that element's sites, in the structure's order.", "The formation energy is relative to ω-Ti (lower in r²SCAN than its usual form), bcc Nb, fcc Al and graphite.", "Our list of phases has no other structure of this formula, so none was compared.", "The relaxed crystal is itself among the listed phases, one from the Materials Project."], "values": {"formation_energy_eV_per_atom": -0.698, "energy_above_hull_meV_per_atom": 21, "cohesive_energy_eV_per_atom": 6.28, "band_gap_eV": 0.0, "states_at_fermi_level_per_eV_per_atom": 0.26, "unenhanced_sommerfeld_coefficient_mJ_per_K2_per_mol_of_atoms": 0.62, "density_g_per_cm3": 5.25, "volume_Å3_per_atom": 14.22, "magnetic_order": "none", "dimensions_of_bonding": 3, "is_polar": false, "nearest_neighbours_Å": {"Ti–C": 2.11, "Nb–C": 2.18, "Nb–Al": 2.88}, "neighbours": {"Ti": "3 C at 2.11 Å, 3 Al at 2.88 Å and 9 Ti (3 at 2.89 and 6 at 3.08 Å)", "Nb": "3 C at 2.18 Å, 3 Al at 2.88 Å and 9 Nb at 3.08 Å", "Al": "3 Nb at 2.88 Å, 3 Ti at 2.88 Å and 6 Al at 3.08 Å [anticuboctahedron]", "C1": "6 Ti at 2.11 Å [CTi₆ octahedron, angles 86 to 94°]", "C2": "6 Nb at 2.18 Å [CNb₆ octahedron]"}, "lowest_mixture_of_other_formulas": [{"formula": "Nb3Al2C", "space_group": "P4_132", "share_of_atoms": 0.5, "formation_energy_eV_per_atom": -0.555, "structure_is_from": "the Materials Project"}, {"formula": "Ti3AlC2", "space_group": "P6_3/mmc", "share_of_atoms": 0.5, "formation_energy_eV_per_atom": -0.883, "structure_is_from": "the Materials Project"}], "energy_above_that_mixture_meV_per_atom": 21}, "structure": {"cell": {"a": 3.078, "c": 13.867}, "sites": [["Ti", "2d", "1/3", "2/3", 0.0823], ["Nb", "2d", "1/3", "2/3", 0.4092], ["Al", "2d", "1/3", "2/3", 0.7541], ["C", "1a", 0, 0, 0], ["C", "1b", 0, 0, 0.5]], "relaxed_in": "r²SCAN", "before_relaxation": {"source": "a calculated one from the Materials Project", "space_group": "P-3m1", "cell": {"a": 3.103, "c": 13.833}, "sites": [["Ti", "2d", "1/3", "2/3", 0.0824], ["Nb", "2d", "1/3", "2/3", 0.41], ["Al", "2d", "1/3", "2/3", 0.7544], ["C", "1a", 0, 0, 0], ["C", "1b", 0, 0, 0.5]]}}, "notes_on_the_results": {"notes": ["Through its 3 C, Ti shares edges with 3 Ti, and corners with 9 Ti (Ti–C–Ti 94 to 180°). Through its 3 C, Nb shares edges with 3 Nb, and corners with 9 Nb (Nb–C–Nb 90 to 180°). That count leaves out Al.", "No lower state came from starting with parallel spins.", "Its electrons could fill whole bands, but these overlap the next by at least 1.41 eV."]}, "run_times": {"relaxation_and_ground_state": ["The learned potential PET-MAD, first guess at the structure, which DFT may not use (8 atoms): 14 s on 4 vCPUs (AMD EPYC).", "r²SCAN single point, 5 runs (8 atoms): from 4 s (144 k-points, spin-polarised) to 11 s (972 k-points) on 4 vCPUs, summing to 31 s.", "r²SCAN relaxation (8 atoms, 432 k-points, 4 steps): 15 s on 4 vCPUs (Intel Xeon Platinum 8259CL).", "r²SCAN single point with band energies (8 atoms, 441 k-points, bands at 192 k-points): 14 s on 4 vCPUs (Intel Xeon 6975P-C).", "Together these used 4.9 vCPU-minutes."]}}